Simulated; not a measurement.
{"formula": "C10H14N2O4S", "space_group": "P-1", "property": "orbital make-up of the electronic states", "method": {"name": "r²SCAN+rVV10, with Löwdin's projections of the states", "program": "our DFT code", "known_error": "In our tests on 61 crystals, our DFT code and VASP agreed within 0.05 eV on a centre and 1 point on a share nine times in ten, but another choice of orbitals often changes a share by 10 to 60% of itself, and typically moves a centre by 0.1 eV, or by 0.3 for an early metal's d and 0.7 for a metal's p."}, "notes": ["Our DFT code projects the states on free atoms' orbitals, made orthogonal by Löwdin's method, and our own script averages over energy, so counts and shares are approximate.", "A shell's centre is the mean energy of the middle 80% of its filled states, over all its element's atoms, and its marks are the means around their 10% and 90% points. Its count includes its share of the bonds, so a formally empty shell has one too.", "Energies are from the valence-band top, and states are counted down to −12 eV. A shell may have gaps between its marks, so its centre is a mean and needn't be a level. Weight in a distant band can pull a mark far out, and the centre too.", "The shares of the highest filled and the lowest empty state are means over any states that are degenerate with them. Those within 0.3 eV can differ, since a flatter band nearby can outweigh that state.", "The rest of the states lies in shells that aren't named, such as most elements' outer s, or in no orbital, as between the atoms.", "The remaining notes are on the crystal's structure and ground state.", "In a crystal of molecules, the gap in r²SCAN+rVV10 was typically 35 to 45% narrower than by G₀W₀ in our tests."], "caution": "Some of these results are doubtful; see the notes after them.", "structure": {"cell": {"a": 6.759, "b": 9.152, "c": 10.429, "alpha": 71.15, "beta": 77.8, "gamma": 78.07}, "sites": [["C", "2i", 0.0134, 0.3495, 0.294], ["C", "2i", 0.0145, 0.6659, 0.3111], ["C", "2i", 0.1663, 0.8669, 0.6546], ["C", "2i", 0.2057, 0.5532, 0.2832], ["C", "2i", 0.2198, 0.193, 0.0157], ["C", "2i", 0.2932, 0.5888, 0.132], ["C", "2i", 0.3515, 0.0506, 0.6254], ["C", "2i", 0.3646, 0.5503, 0.3675], ["C", "2i", 0.4358, 0.9392, 0.7308], ["C", "2i", 0.4057, 0.0517, 0.1983], ["H", "2i", 0.045, 0.3628, 0.5794], ["H", "2i", 0.0636, 0.1345, 0.4475], ["H", "2i", 0.1049, 0.334, 0.7446], ["H", "2i", 0.0568, 0.7826, 0.2786], ["H", "2i", 0.085, 0.1416, 0.0753], ["H", "2i", 0.1836, 0.5829, 0.0716], ["H", "2i", 0.1784, 0.3157, 0.9626], ["H", "2i", 0.2972, 0.1286, 0.9429], ["H", "2i", 0.3021, 0.5196, 0.4766], ["H", "2i", 0.332, 0.7069, 0.0971], ["H", "2i", 0.4327, 0.5084, 0.115], ["H", "2i", 0.397, 0.1649, 0.5758], ["H", "2i", 0.4087, 0.6663, 0.3365], ["H", "2i", 0.5, 0.4662, 0.3506], ["O", "2i", 0.0828, 0.5712, 0.7978], ["O", "2i", 0.1593, 0.389, 0.3378], ["O", "2i", 0.3273, 0.9366, 0.2181], ["O", "2i", 0.3586, 0.1892, 0.1043], ["N", "2i", 0.0208, 0.8001, 0.631], ["N", "2i", 0.2003, 0.0101, 0.5821], ["S", "2i", 0.3194, 0.7734, 0.7793]], "relaxed_in": "r²SCAN+rVV10", "starting_structure": "a measured one from the Crystallography Open Database"}, "values": {"filled_shells": {"C 2p": {"electrons_per_atom": 2.6, "centre_eV": -4.86, "lower_mark_eV": -8.8, "upper_mark_eV": -1.9}, "H 1s": {"electrons_per_atom": 0.7, "centre_eV": -4.87, "lower_mark_eV": -9.7, "upper_mark_eV": -2.6}, "O 2p": {"electrons_per_atom": 4.4, "centre_eV": -3.84, "lower_mark_eV": -7.7, "upper_mark_eV": -1.1}, "N 2p": {"electrons_per_atom": 3.7, "centre_eV": -4.98, "lower_mark_eV": -10.1, "upper_mark_eV": -1.0}, "S 3p": {"electrons_per_atom": 3.7, "centre_eV": -3.42, "lower_mark_eV": -7.4, "upper_mark_eV": -1.0}}, "shares_within_0.3_eV_of_the_valence_band_top_percent": {"C 2p": 47, "N 2p": 26, "O 2p": 13, "S 3p": 11, "H 1s": 1, "the rest": 1}, "shares_within_0.3_eV_of_the_conduction_band_bottom_percent": {"C 2p": 63, "O 2p": 18, "S 3p": 12, "N 2p": 3, "H 1s": 1, "the rest": 4}, "shares_of_the_highest_filled_state_percent": {"C 2p": 47, "N 2p": 28, "O 2p": 13, "S 3p": 10, "H 1s": 1, "the rest": 1}, "shares_of_the_lowest_empty_state_percent": {"C 2p": 63, "O 2p": 19, "S 3p": 11, "N 2p": 2, "H 1s": 1, "the rest": 4}}, "ground_state": {"method": "r²SCAN+rVV10", "program": "our DFT code", "energy_above_hull_meV_per_atom": 182, "magnetic_order": "none"}, "notes_on_the_results": {"notes": ["What a shell has below the lowest energy that is counted, as in the 2s bands of N, O and F, is left out, so its count can be short. That limit may run through a band here, so the marks and centres of N 2p may depend on it.", "The remaining notes are on the crystal's structure and ground state.", "Its volume ends 8% smaller than in the measured structure from which it began. The calculation leaves out thermal and zero-point expansion."]}, "run_times": {"this_property": ["Our DFT code, r²SCAN+rVV10 single point with density of states (62 atoms, 36 k-points, 378-point k-mesh for the density of states): 3.3 min on 16 vCPUs (Intel Xeon)."]}}